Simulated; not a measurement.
{"formula": "Ba3AgSi2O8", "space_group": "C2/m", "property": "band gap", "method": {"name": "HSE06, without phonons or spin–orbit coupling", "program": "dft", "known_error": "We have no test on such magnets, and in our tests on 44 magnetic insulators of 3d metals HSE06 missed the measured gap by 0.7 eV on average."}, "notes": ["Whether the gap is direct is judged in the zone of the magnetic cell, which is twice as large as the crystal's primitive cell and folds its bands.", "The remaining notes are on the crystal's structure and ground state.", "r²SCAN can choose the wrong magnetic order, or give one to a crystal that really has none."], "structure": {"cell": {"a": 9.765, "b": 5.83, "c": 7.423, "beta": 93.25}, "sites": [["Ag", "2a", 0, 0, 0], ["Ba", "2c", 0, 0, 0.5], ["Ba", "4i", 0.3389, 0, 0.8323], ["Si", "4i", 0.3257, 0, 0.2794], ["O", "4i", 0.162, 0, 0.205], ["O", "4i", 0.3289, 0, 0.4956], ["O", "8j", 0.1015, 0.2727, 0.803]], "relaxed_in": "r²SCAN", "starting_structure": "a calculated one from the Alexandria database"}, "values": {"band_gap_eV": 1.54, "gap_type": "indirect", "least_direct_gap_eV": 1.59, "sizes_of_the_largest_moments_within_atomic_spheres_μB": {"Ag": 0.51, "O": 0.11}}, "ground_state": {"method": "r²SCAN", "program": "dft", "energy_above_hull_meV_per_atom": 65, "band_gap_eV": 0.5, "magnetic_order": "antiferromagnetic"}, "notes_on_the_results": {"notes": ["The remaining notes are on the crystal's structure and ground state.", "The crystal's relaxation began in space group P-3m1 with 14 atoms in the primitive cell, and didn't keep that symmetry."]}, "run_times": {"this_property": ["HSE06 single point with band energies (28 atoms, 18 k-points, bands at 8 k-points, spin-polarised): 52 s on 16 vCPUs (AMD EPYC)."]}}